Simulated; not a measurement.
{"formula": "FeRh2Pt6", "space_group": "P4_2/mnm", "property": "electric field gradients and quadrupole couplings", "method": {"name": "r²SCAN", "program": "dft", "known_error": "These runs use the DFT code's usual PAW data, as the ground state did."}, "notes": ["The gradients are for atoms at rest. Vzz is the tensor's principal value of largest size. A site's number counts its element's sites in the structure's order.", "Spin–orbit coupling is left out, which can move the gradients at and beside Pt. In our tests it moved some heavy elements' by next to nothing, and Bi's in Bi₂Se₃ by over half.", "The gradients are those of the magnetic state, whose order, uneven filling of the orbitals or slight distortion can give a site a gradient or an asymmetry that the structure's symmetry forbids. Where it makes a site's atoms differ, the largest is given.", "The remaining notes are on the crystal's structure and ground state.", "r²SCAN puts the magnetic metals Cr, Fe and Co too low in energy beside many of their compounds, so one that has been made can seem unstable, most of all where that element is among its competing phases.", "r²SCAN can give a metal moments that are too large, or that the real one lacks, and can choose the wrong order."], "caution": "Some of these results are doubtful; see the notes after them.", "structure": {"cell": {"a": 8.269, "c": 3.862}, "sites": [["Fe", "2a", 0, 0, 0], ["Rh", "4f", 0.3377, 0.3377, 0], ["Pt", "4g", 0.3389, 0.6611, 0], ["Pt", "8i", 0.0011, 0.3273, 0]], "relaxed_in": "r²SCAN", "starting_structure": "a calculated one from the Alexandria database"}, "values": {"sites": {"Fe": {"Vzz_1e21_V_per_m2": 0.54, "asymmetry": 0.07}, "Rh": {"Vzz_1e21_V_per_m2": 1.43, "asymmetry": 0.4}, "Pt1": {"Vzz_1e21_V_per_m2": -0.95, "asymmetry": 0.7, "Vzz_axis": "along c"}, "Pt2": {"Vzz_1e21_V_per_m2": 2.97, "asymmetry": 0.67, "Vzz_axis": "at right angles to c (along its bonds to Pt and Rh)"}}}, "ground_state": {"method": "r²SCAN", "program": "dft", "energy_above_hull_meV_per_atom": 2, "magnetic_order": "ferromagnetic"}, "notes_on_the_results": {"notes": ["At Pt1, a coarser mesh of k-points changes the gradient by 13%.", "At Pt2, a coarser mesh of k-points changes the gradient by 8%.", "By Löwdin's projections in the DFT code, Pt1's d orbitals hold 8.93 electrons, and dxy + dx²−y² − (dxz + dyz)/2 − dz² is −0.04, with z along the axis of Vzz; Pt2's d orbitals hold 8.94 electrons, and dxy + dx²−y² − (dxz + dyz)/2 − dz² is +0.04, with z along the axis of Vzz. These counts move charge from anions to cations, so they compare only between sites with like neighbours, and to about 0.03 electron. A positive imbalance makes Vzz more positive, but uneven p orbitals, which aren't counted, often outweigh it.", "The gradient at Pt1 and Pt2 is what is left of large parts that cancel.", "At Fe and Rh, a coarser mesh of k-points may change the gradient by up to a quarter, or by 0.04 × 10²¹ V/m² where it is small.", "We haven't compared a gradient at Pt1 and Pt2 with measurement, so the known error doesn't cover it."]}, "run_times": {"this_property": ["r²SCAN single point with electric field gradients (18 atoms, 704 k-points, spin-polarised): 67 s on 16 vCPUs (AMD EPYC).", "r²SCAN single point with electric field gradients on a coarser k-mesh as a check (18 atoms, 350 k-points, spin-polarised): 4.5 min on 4 vCPUs (Intel Xeon).", "r²SCAN single point (18 atoms, 448 k-points, spin-polarised): 87 s on 16 vCPUs (AMD EPYC).", "Together these used 59 vCPU-minutes."]}}